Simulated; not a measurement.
{"formula": "Ta2Fe3Al", "space_group": "P6_3/mmc", "property": "magnetic ground state among collinear orders", "method": {"name": "r²SCAN", "program": "dft", "known_error": "On metals of V to Ni other than oxides and halides in our tests, it told rightly whether a magnet has a net moment or is an antiferromagnet in 82 of 96, made strong magnets' net moments 14% too large on average, and gave moments to 13 of 22 that have no magnetic order. Its competing phases and elements may have used any of our builds. Put on one zero, their energies agreed within 0.13 meV per atom in nine of ten, but about one magnetic run in fifty ended in another state."}, "notes": ["The moments are spins alone, and a site's is that within a sphere whose radius is about 0.4 of its atom's shortest bond.", "The values with spin–orbit coupling rest on a further run, with no atom moved and the spins started along c. All the others leave it out.", "Plain r²SCAN's moments in the antiferromagnetic metals that we tested were about right where the measured ones are large, but 1 to 2 μB too high where those are about 2 μB or less. Plain r²SCAN also gives moments, small or large, to many metals that have no magnetic order."], "caution": "Some of these results are doubtful; see the notes after them.", "structure": {"cell": {"a": 4.847, "c": 8.059}, "sites": [["Ta", "4f", "1/3", "2/3", 0.0639], ["Fe", "6h", 0.828, 0.656, 0.25], ["Al", "2a", 0, 0, 0]], "relaxed_in": "r²SCAN", "starting_structure": "a calculated one from the Alexandria database"}, "values": {"magnetic_order": "antiferromagnetic", "kind_of_order_is_decided_in_this_method": true, "net_moment_μB_per_formula_unit": 0.0, "site_moments_μB": {"Ta": [0.21, -0.21], "Fe": [2.16, -2.16]}, "with_spin_orbit": {"sizes_of_spin_moments_μB": {"Ta": 0.21, "Fe": 2.17}}, "without_it_on_the_same_k_points": {"sizes_of_spin_moments_μB": {"Ta": 0.21, "Fe": 2.17}}, "list_of_orders": [{"order": "the ground state's order (spins opposed in none of the Fe–Fe pairs at 2.34 Å, none at 2.50 Å and all at 4.26 Å)", "energy_meV_per_magnetic_atom": -20}, {"order": "spins opposed in none of the Fe–Fe pairs at 2.34 Å, none at 2.50 Å and half at 4.26 Å", "energy_meV_per_magnetic_atom": -6.1}, {"order": "parallel spins", "energy_meV_per_magnetic_atom": 0}, {"order": "spins opposed in none of the Fe–Fe pairs at 2.34 Å, 2/3 at 2.50 Å and 2/3 at 4.26 Å", "energy_meV_per_magnetic_atom": 88}]}, "ground_state": {"method": "r²SCAN", "program": "dft", "energy_above_hull_meV_per_atom": 0}, "notes_on_the_results": {"notes": ["By their coarse meshes of k-points, the list's energies can be several meV off.", "Spins are parallel out to 4.20 Å, and opposed in all of the Fe–Fe pairs at 4.28 Å and in none at 4.85 Å. The spins form alternating (001) layers, 4.0 Å apart.", "This is the lowest state found from 19 collinear starts. The list's distances and energies, per Fe, are from rougher runs with fewer k-points, on the structure relaxed from parallel spins. With the two compared states relaxed and with the full k-points, this state lies 21 meV per Fe below parallel spins. The list leaves out further states, from +102 up."]}}